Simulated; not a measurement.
{"formula": "Ba2Mn2OSe2F2", "space_group": "I4/mmm", "property": "phonon spectrum", "method": {"name": "harmonic phonons by finite displacements in r²SCAN", "program": "The DFT code for the forces and phonopy 4.13 for the interpolation, with our own scripts for the force constants and sums", "known_error": "In our tests of r²SCAN on magnetic insulators, mostly with a U, the highest optical frequency at Γ, without any longitudinal shift, was typically 1% from the measured one and at worst 35% (17 crystals), and the entropy, which lacks the spins' part, up to 22% too low (4)."}, "notes": ["The force constants are from frozen waves at 10 distinct wavevectors, on a superlattice that is at least 11 Å across.", "The LO–TO splitting is from Born charges and ε∞ found by perturbation theory with PBEsol+U, on the crystal as relaxed in PBEsol+U, with a U of 3.9 eV on Mn, so the longitudinal modes and the highest frequency are less sure than the rest.", "The optical frequencies at Γ are without the shift of the longitudinal modes.", "The sums over the modes are given whether or not the crystal survives to each temperature, and leave out anharmonicity, thermal expansion and the spins' part.", "An instability between the calculated wavevectors could be missed, as could a weak one to a uniform strain.", "The Debye temperature is that of a Debye spectrum with the same mean frequency, and can lie far from the usual one, which rests on the sound waves.", "The dispersion's lines are in the reciprocal axes of the conventional cell, and run from Γ up to the wave that doubles the primitive cell. At ζ = 0 the longitudinal modes have their shift for that direction.", "Wavevectors q are in the reciprocal axes of the conventional cell.", "The remaining notes are on the crystal's structure and ground state.", "r²SCAN can choose the wrong magnetic order, or give one to a crystal that really has none."], "caution": "The crystal's structure or ground state is in some doubt; see the notes after the results.", "values": {"has_imaginary_modes": false, "highest_frequency_cm-1": 417, "optical_frequencies_at_gamma_cm-1": [68, 70, 70, 78, 78, 93, 116, 116, 121, 121, 130, 151, 163, 163, 173, 206, 206, 210, 231, 262, 262, 313, 358, 358], "highest_longitudinal_frequency_at_gamma_cm-1": 416, "frequencies_at_zone_boundary_cm-1": {"q = (0, 0, 1)": [41, 41, 42, 42, 55, 60, 87, 87, 93, 118, 118, 120, 120, 133, 163, 163, 169, 175, 206, 206, 210, 262, 262, 284, 353, 358, 358], "q = (1/2, 0, 1/2)": [51, 67, 76, 78, 79, 96, 108, 109, 113, 122, 126, 128, 135, 138, 143, 159, 163, 213, 224, 225, 228, 235, 235, 264, 265, 358, 409], "q = (1/2, 1/2, 0)": [74, 76, 81, 89, 92, 93, 100, 109, 117, 120, 122, 132, 142, 143, 143, 145, 188, 188, 204, 206, 217, 217, 275, 296, 299, 375, 375]}, "dispersion_cm-1": {"(ζ, 0, 0)": {"ζ = 0": [0, 0, 0, 68, 70, 72, 78, 78, 93, 116, 121, 121, 130, 151, 151, 163, 166, 173, 206, 210, 231, 241, 262, 262, 313, 358, 416], "ζ = 1/2": [49, 71, 75, 78, 79, 93, 108, 109, 117, 118, 126, 131, 135, 136, 144, 159, 163, 213, 225, 225, 228, 235, 235, 264, 265, 357, 409], "ζ = 1": [41, 41, 42, 42, 55, 60, 87, 87, 93, 118, 118, 120, 120, 133, 163, 163, 169, 175, 206, 206, 210, 262, 262, 284, 353, 358, 358]}, "(ζ, ζ, 0)": {"ζ = 0": [0, 0, 0, 68, 70, 72, 78, 78, 93, 116, 121, 121, 130, 151, 151, 163, 166, 173, 206, 210, 231, 241, 262, 262, 313, 358, 416], "ζ = 1/4": [45, 58, 74, 80, 86, 90, 102, 107, 117, 121, 121, 132, 135, 140, 141, 150, 176, 198, 214, 217, 217, 230, 244, 275, 285, 366, 402], "ζ = 1/2": [74, 76, 81, 89, 92, 93, 100, 109, 117, 120, 122, 132, 142, 143, 143, 145, 188, 188, 204, 206, 217, 217, 275, 296, 299, 375, 375]}, "(0, 0, ζ)": {"ζ = 0": [0, 0, 0, 70, 70, 78, 78, 87, 93, 116, 116, 121, 121, 130, 163, 163, 169, 173, 206, 206, 210, 262, 262, 286, 348, 358, 358], "ζ = 1/2": [22, 22, 30, 59, 59, 78, 84, 84, 93, 117, 117, 121, 121, 132, 163, 163, 169, 174, 206, 206, 210, 262, 262, 284, 353, 358, 358], "ζ = 1": [41, 41, 42, 42, 55, 60, 87, 87, 93, 118, 118, 120, 120, 133, 163, 163, 169, 175, 206, 206, 210, 262, 262, 284, 353, 358, 358]}}, "density_of_states": {"bin_width_cm-1": 25, "percent_of_modes": [0, 3, 8, 16, 14, 16, 6, 3, 12, 6, 5, 4, 0, 0, 4, 2, 2]}, "mean_frequency_cm-1": 167, "mean_frequency_by_element_cm-1": {"Ba": 102, "Mn": 142, "O": 307, "Se": 124, "F": 232}, "debye_temperature_of_the_mean_frequency_K": 321, "widest_gap_cm-1": 0, "zero_point_energy_meV_per_atom": 31.1, "vibrational_free_energy_meV_per_atom": {"50 K": 30, "100 K": 26, "200 K": 6, "298 K": -25, "600 K": -162, "1000 K": -404}, "vibrational_entropy_J_per_K_mol_atoms": {"50 K": 4.0, "100 K": 12.4, "200 K": 25.6, "298 K": 34.7, "600 K": 51.5, "1000 K": 64.1}, "isochoric_heat_capacity_J_per_K_mol_atoms": {"50 K": 8.0, "100 K": 16.0, "200 K": 21.7, "298 K": 23.3, "600 K": 24.5, "1000 K": 24.8}, "isochoric_specific_heat_at_298_K_J_per_g_K": 0.352, "mean_on_site_force_constant_N_per_m": {"Ba": 101, "Mn": 78, "O": 98, "Se": 79, "F": 63}, "rms_displacement_along_one_axis_at_298_K_Å": {"Ba": 0.096, "Mn": 0.11, "O": 0.117, "Se": 0.097, "F": 0.11}, "rms_displacement_along_one_axis_at_0_K_Å": {"Ba": 0.038, "Mn": 0.051, "O": 0.066, "Se": 0.044, "F": 0.065}, "rms_displacement_by_axis_at_298_K_Å": {"Ba": {"c": 0.109, "perpendicular to c": 0.088}, "Mn": {"c": 0.13, "perpendicular to c": 0.098}, "O": {"c": 0.162, "perpendicular to c": 0.086}, "Se": {"c": 0.095, "perpendicular to c": 0.097}, "F": {"c": 0.117, "perpendicular to c": 0.106}}}, "structure": {"cell": {"a": 4.239, "c": 19.886}, "sites": [["Ba", "4e", 0, 0, 0.1715], ["Mn", "4c", 0, 0.5, 0], ["O", "2a", 0, 0, 0], ["Se", "4e", 0, 0, 0.4073], ["F", "4d", 0, 0.5, 0.25]], "relaxed_in": "r²SCAN", "starting_structure": "a calculated one from the Materials Project"}, "ground_state": {"method": "r²SCAN", "program": "dft", "energy_above_hull_meV_per_atom": 0, "magnetic_order": "antiferromagnetic"}, "notes_on_the_results": {"notes": ["The zone's boundary is listed only where a wave doubles the cell. The softest mode there has 75% of its kinetic energy on Ba, 14% on Se and 11% on F, and moves the atoms mostly perpendicular to c.", "The spectrum has no gap wider than 6 cm⁻¹.", "The forces are those of its calculated antiferromagnetic order at 0 K.", "The remaining notes are on the crystal's structure and ground state.", "Without a U, the gap in r²SCAN of a compound with moments on an open d shell can be several times too narrow."]}, "run_times": {"this_property": ["r²SCAN single point (9 atoms, 256 k-points, spin-polarised): 39 s on 4 vCPUs (AMD EPYC).", "r²SCAN single point, 58 runs (spin-polarised): from 24 s (9 atoms, 256 k-points) to 2.6 min (36 atoms, 64 k-points) on 16 vCPUs, summing to 74 min.", "PBEsol+U single point, 2 runs (9 atoms, spin-polarised): 7 s (64 k-points) and 18 s (243 k-points) on 4 vCPUs (AMD EPYC).", "PBEsol+U relaxation (9 atoms, 64 k-points, spin-polarised, 6 steps): 18 s on 4 vCPUs (AMD EPYC).", "PBEsol+U single point with band energies (9 atoms, 243 k-points, bands at 93 k-points, spin-polarised): 13 s on 16 vCPUs (AMD EPYC).", "PBEsol+U single point with band energies, 5 runs (9 atoms, 243 k-points, bands at 9 k-points, spin-polarised): 16 to 19 s each on 4 vCPUs (AMD EPYC), summing to 88 s.", "PBEsol+U DFPT permittivity and Born charges with their ground state (9 atoms, 100 k-points, 240-point k-mesh for the field's response in a reduced basis, 576-point k-mesh for the sum of the electric susceptibility, spin-polarised): 2.9 min on 16 vCPUs (AMD EPYC).", "phonopy, phonon spectrum and thermal properties from given force constants (9 atoms): 4 s on 4 vCPUs (AMD EPYC).", "phonopy, phonon density of states from given force constants (9 atoms): 3 s on 4 vCPUs (AMD EPYC).", "phonopy, phonon dispersion from given force constants (9 atoms): 2 s on 4 vCPUs (AMD EPYC).", "Together these used 21 vCPU-hours."]}}